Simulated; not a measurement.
{"formula": "Pb2Ir2O7", "space_group": "Fd-3m", "property": "relaxed structure and formation energy", "method": {"name": "r²SCAN", "program": "dft", "known_error": "On oxides and halides in our tests, it missed measured formation enthalpies by 0.07 eV per atom and volumes by 1% on average. Its competing phases and elements may have used any of our builds. Put on one zero, their energies agreed within 0.13 meV per atom in nine of ten, but about one magnetic run in fifty ended in another state."}, "notes": ["A learned potential took the relaxation's first steps, and DFT finished it. No distortion of lower symmetry was looked for, except any that an order of spins or orbitals brings, so the crystal may be unstable against one.", "The values with spin–orbit coupling rest on a further run, with no atom moved. All the others leave it out. In our tests on four compounds of Pb, formation energies lay 0.12 eV per atom below measured enthalpies on average without the coupling, and 0.03 below with it.", "The hull is built from a list of measured and predicted phases of these elements, in the same method. Most of those were relaxed by a learned potential and then loosely by DFT, which in a few left the potential's cell as it was.", "In our tests the cohesive energies of 22 transition metals missed by 0.4 eV per atom on average, and a compound carries its elements' errors in proportion.", "Without spin–orbit coupling, which lowers free atoms of Tl, Pb, Bi and Po, the cohesive energy is too high.", "A label such as O1 counts that element's sites, in the structure's order.", "The formation energy is relative to fcc Pb, fcc Ir and O₂ molecules.", "Our list of phases has no other structure of this formula, so none was compared."], "caution": "Some of these results are doubtful; see the notes after them.", "structure": {"origin_choice": 2, "cell": {"a": 10.273}, "sites": [["Pb", "16c", 0, 0, 0], ["Ir", "16d", 0.5, 0.5, 0.5], ["O", "8a", 0.125, 0.125, 0.125], ["O", "48f", 0.4207, 0.125, 0.125]], "relaxed_in": "r²SCAN", "before_relaxation": {"source": "a calculated one from the Alexandria database", "space_group": "Fd-3m", "origin_choice": 2, "cell": {"a": 10.409}, "sites": [["Pb", "16c", 0, 0, 0], ["Ir", "16d", 0.5, 0.5, 0.5], ["O", "8a", 0.125, 0.125, 0.125], ["O", "48f", 0.4218, 0.125, 0.125]]}}, "values": {"formation_energy_eV_per_atom": -1.101, "energy_above_hull_meV_per_atom": 0, "cohesive_energy_eV_per_atom": 4.72, "band_gap_eV": 0.22, "gap_is_direct": false, "least_direct_gap_eV": 0.51, "density_g_per_cm3": 11.16, "volume_Å3_per_atom": 12.32, "magnetic_order": "none", "formation_energy_with_spin_orbit_eV_per_atom": -1.064, "band_gap_with_spin_orbit_eV": 0.25, "least_direct_gap_with_spin_orbit_eV": 0.41, "dimensions_of_bonding": 3, "is_polar": false, "nearest_neighbours_Å": {"Ir–O": 1.99, "Pb–O": 2.22}, "neighbours": {"Pb": "8 O (2 at 2.22 and 6 at 2.52 Å, the nearest two 180° apart)", "Ir": "6 O at 1.99 Å [IrO₆ octahedron, angles 84 to 96°]", "O1": "4 Pb at 2.22 Å", "O2": "2 Ir at 1.99 Å (132° apart) and 2 Pb at 2.52 Å"}, "shortest_distances_of_other_pairs_Å": {"Pb–Pb": 3.63, "Pb–Ir": 3.63, "Ir–Ir": 3.63}, "lowest_mixture_of_other_formulas": [{"formula": "Pb3Ir4O13", "space_group": "Pmma", "share_of_atoms": 0.485, "formation_energy_eV_per_atom": -1.042, "structure_is_by_analogy": true}, {"formula": "Pb4Ir4O13", "space_group": "F-43m", "share_of_atoms": 0.382, "formation_energy_eV_per_atom": -1.123, "structure_is_from": "OQMD"}, {"formula": "Pb3IrO7", "space_group": "Cmcm", "share_of_atoms": 0.133, "formation_energy_eV_per_atom": -1.067, "structure_is_by_analogy": true}], "energy_above_that_mixture_meV_per_atom": -25}, "notes_on_the_results": {"notes": ["With a gap as narrow as this crystal's, r²SCAN can put the wrong valley lowest, as it does in Ge.", "Through its 8 O, Pb shares edges with 6 Pb and 6 Ir. Through its 6 O, Ir shares edges with 6 Pb, and corners with 6 Ir (Ir–O–Ir 132°).", "The relaxed crystal is itself among the listed phases, one from the Materials Project, and the Materials Project or the COD lists a sample in its space group.", "No moments survive from a start with parallel spins.", "The band gap is indirect, from X to Γ. The least direct gap lies at L.", "Spin–orbit coupling changes the gap by at most a third, and on average narrows the direct gaps by under a third of the least one, so the bands are taken not to be inverted by it.", "In r²SCAN, a gap as narrow as this crystal's is often half the real one, or less."]}, "run_times": {"relaxation_and_ground_state": ["The learned potential PET-MAD, first guess at the structure, which DFT may not use (22 atoms): 13 s on 4 vCPUs (AMD EPYC).", "r²SCAN single point, 6 runs (22 atoms): from 15 s (4×4×4 k-mesh, spin-polarised) to 38 s (6×6×6 k-mesh) on 4 vCPUs (Intel Xeon), summing to 2.1 min.", "r²SCAN relaxation (22 atoms, 4×4×4 k-mesh, 9 steps): 38 s on 4 vCPUs (Intel Xeon).", "r²SCAN single point with band energies (22 atoms, 5×5×5 k-mesh, bands at 33 k-points): 5 s on 16 vCPUs (Intel Xeon).", "r²SCAN single point with band energies (22 atoms, 5×5×5 k-mesh, bands at 21 k-points): 41 s on 4 vCPUs (Intel Xeon).", "r²SCAN+SOC single point with band energies, 2 runs (22 atoms, 4×4×4 k-mesh): 15 s (with a search for the band edges over many further k-points) and 18 s (bands at 8 k-points) on 16 vCPUs (Intel Xeon).", "Together these used 25 vCPU-minutes."]}}